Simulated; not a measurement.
{"formula": "C11H12N2OS", "space_group": "P-1", "property": "orbital make-up of the electronic states", "method": {"name": "r²SCAN+rVV10, with Löwdin's projections of the states", "program": "our DFT code", "known_error": "In our tests on 61 crystals, our DFT code and VASP agreed within 0.05 eV on a centre and 1 point on a share nine times in ten, but another choice of orbitals often changes a share by 10 to 60% of itself, and typically moves a centre by 0.1 eV, or by 0.3 for an early metal's d and 0.7 for a metal's p."}, "notes": ["Our DFT code projects the states on free atoms' orbitals, made orthogonal by Löwdin's method, and our own script averages over energy, so counts and shares are approximate.", "A shell's centre is the mean energy of the middle 80% of its filled states, over all its element's atoms, and its marks are the means around their 10% and 90% points. Its count includes its share of the bonds, so a formally empty shell has one too.", "Energies are from the valence-band top, and states are counted down to −12 eV. A shell may have gaps between its marks, so its centre is a mean and needn't be a level. Weight in a distant band can pull a mark far out, and the centre too.", "The shares of the highest filled and the lowest empty state are means over any states that are degenerate with them. Those within 0.3 eV can differ, since a flatter band nearby can outweigh that state.", "The rest of the states lies in shells that aren't named, such as most elements' outer s, or in no orbital, as between the atoms.", "The remaining notes are on the crystal's structure and ground state.", "In a crystal of molecules, the gap in r²SCAN+rVV10 was typically 35 to 45% narrower than by G₀W₀ in our tests."], "caution": "Some of these results are doubtful; see the notes after them.", "values": {"filled_shells": {"C 2p": {"electrons_per_atom": 2.8, "centre_eV": -4.89, "lower_mark_eV": -9.0, "upper_mark_eV": -1.4}, "H 1s": {"electrons_per_atom": 0.7, "centre_eV": -5.45, "lower_mark_eV": -9.9, "upper_mark_eV": -2.8}, "O 2p": {"electrons_per_atom": 4.6, "centre_eV": -3.53, "lower_mark_eV": -7.0, "upper_mark_eV": -1.0}, "N 2p": {"electrons_per_atom": 3.7, "centre_eV": -5.04, "lower_mark_eV": -10.2, "upper_mark_eV": -1.0}, "S 3p": {"electrons_per_atom": 3.8, "centre_eV": -3.31, "lower_mark_eV": -7.4, "upper_mark_eV": -0.5}}, "shares_within_0.3_eV_of_the_valence_band_top_percent": {"C 2p": 67, "N 2p": 23, "S 3p": 5, "O 2p": 3, "the rest": 1}, "shares_within_0.3_eV_of_the_conduction_band_bottom_percent": {"C 2p": 69, "O 2p": 10, "N 2p": 8, "S 3p": 6, "H 1s": 2, "the rest": 5}, "shares_of_the_highest_filled_state_percent": {"C 2p": 70, "N 2p": 25, "O 2p": 3, "the rest": 1}, "shares_of_the_lowest_empty_state_percent": {"C 2p": 70, "O 2p": 10, "N 2p": 7, "S 3p": 7, "H 1s": 2, "the rest": 5}}, "structure": {"cell": {"a": 5.234, "b": 7.291, "c": 13.442, "alpha": 93.12, "beta": 90.41, "gamma": 106.83}, "sites": [["C", "2i", 0.0525, 0.3512, 0.3073], ["C", "2i", 0.0682, 0.6464, 0.8654], ["C", "2i", 0.0728, 0.2329, 0.6403], ["C", "2i", 0.0867, 0.3091, 0.4672], ["C", "2i", 0.0968, 0.169, 0.8229], ["C", "2i", 0.1216, 0.4103, 0.2114], ["C", "2i", 0.2096, 0.7656, 0.6778], ["C", "2i", 0.2413, 0.2668, 0.7339], ["C", "2i", 0.2777, 0.2144, 0.9156], ["C", "2i", 0.328, 0.7593, 0.8487], ["C", "2i", 0.4013, 0.8204, 0.7543], ["H", "2i", 0.0133, 0.6015, 0.9398], ["H", "2i", 0.0275, 0.0139, 0.8064], ["H", "2i", 0.0811, 0.7837, 0.1641], ["H", "2i", 0.1761, 0.1407, 0.9792], ["H", "2i", 0.3206, 0.4982, 0.197], ["H", "2i", 0.3115, 0.4225, 0.7496], ["H", "2i", 0.3411, 0.3686, 0.9361], ["H", "2i", 0.3955, 0.4099, 0.5706], ["H", "2i", 0.4197, 0.2209, 0.7179], ["H", "2i", 0.3996, 0.0905, 0.2604], ["H", "2i", 0.4572, 0.1689, 0.9033], ["H", "2i", 0.4734, 0.8001, 0.9097], ["O", "2i", 0.1598, 0.8668, 0.3664], ["N", "2i", 0.2017, 0.3255, 0.5603], ["N", "2i", 0.2171, 0.3934, 0.3917], ["S", "2i", 0.2467, 0.8257, 0.5547]], "relaxed_in": "r²SCAN+rVV10", "starting_structure": "a measured one from the Crystallography Open Database"}, "ground_state": {"method": "r²SCAN+rVV10", "program": "our DFT code", "energy_above_hull_meV_per_atom": 149, "magnetic_order": "none"}, "notes_on_the_results": {"notes": ["What a shell has below the lowest energy that is counted, as in the 2s bands of N, O and F, is left out, so its count can be short. That limit may run through a band here, so the marks and centres of N 2p may depend on it."]}, "run_times": {"this_property": ["Our DFT code, r²SCAN+rVV10 single point with density of states (54 atoms, 60 k-points, 440-point k-mesh for the density of states): 2.5 min on 16 vCPUs (AMD EPYC)."]}}